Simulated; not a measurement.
{"formula": "CaAlTeO6", "space_group": "P-31c", "property": "relaxed structure and formation energy", "method": {"name": "r²SCAN", "program": "dft", "known_error": "On oxides and halides in our tests, it missed measured formation enthalpies by 0.07 eV per atom and volumes by 1% on average. Its competing phases and elements may have used any of our builds. Put on one zero, their energies agreed within 0.13 meV per atom in nine of ten, but about one magnetic run in fifty ended in another state."}, "notes": ["A learned potential took the relaxation's first steps, and DFT finished it. No distortion of lower symmetry was looked for, except any that an order of spins or orbitals brings, so the crystal may be unstable against one.", "The values with spin–orbit coupling rest on a further run, with no atom moved and the spins started along c. All the others leave it out.", "The hull is built from a list of measured and predicted phases of these elements, in the same method. Most of those were relaxed by a learned potential and then loosely by DFT, which in a few left the potential's cell as it was.", "The states at the Fermi level are averaged over about 0.1 eV.", "The formation energy is relative to fcc Ca, fcc Al, trigonal Te and O₂ molecules.", "Our list of phases has no other structure of this formula, so none was compared.", "Without a U, r²SCAN can turn an insulating oxide or halide with moments into a metal.", "r²SCAN can give a metal moments that are too large, or that the real one lacks, and can choose the wrong order."], "values": {"formation_energy_eV_per_atom": -2.111, "energy_above_hull_meV_per_atom": 138, "cohesive_energy_eV_per_atom": 4.89, "band_gap_eV": 0.0, "states_at_fermi_level_per_eV_per_atom": 0.54, "unenhanced_sommerfeld_coefficient_mJ_per_K2_per_mol_of_atoms": 1.28, "density_g_per_cm3": 4.36, "volume_Å3_per_atom": 12.31, "magnetic_order": "ferromagnetic", "kind_of_order_is_decided_in_this_method": true, "net_moment_μB_per_formula_unit": 1.0, "formation_energy_with_spin_orbit_eV_per_atom": -2.103, "band_gap_with_spin_orbit_eV": 0.0, "states_at_fermi_level_with_spin_orbit_per_eV_per_atom": 0.54, "dimensions_of_bonding": 3, "is_polar": false, "nearest_neighbours_Å": {"Al–O": 1.91, "Te–O": 1.92, "Ca–O": 2.36}, "neighbours": {"Ca": "6 O at 2.36 Å [CaO₆ octahedron, angles 86 to 94°]", "Al": "6 O at 1.91 Å [AlO₆ octahedron, angles 81 to 94°]", "Te": "6 O at 1.92 Å [TeO₆ octahedron, angles 80 to 94°]", "O": "1 Al at 1.91 Å, 1 Te at 1.92 Å (Al–O–Te 100°) and 1 Ca at 2.36 Å"}, "shortest_distances_of_other_pairs_Å": {"Ca–Al": 3.84}, "lowest_mixture_of_other_formulas": [{"formula": "Al2TeO6", "space_group": "P4_2/mnm", "share_of_atoms": 0.5, "formation_energy_eV_per_atom": -2.38, "structure_is_by_analogy": true}, {"formula": "Ca5Te3O14", "space_group": "Cmce", "share_of_atoms": 0.306, "formation_energy_eV_per_atom": -2.271, "structure_is_from": "the Materials Project"}, {"formula": "Ca3TeO6", "space_group": "P2_1/c", "share_of_atoms": 0.139, "formation_energy_eV_per_atom": -2.618, "structure_is_from": "the Materials Project"}, {"formula": "O2", "space_group": "C2/m", "share_of_atoms": 0.056, "formation_energy_eV_per_atom": -0.028, "structure_is_from": "the Materials Project"}], "energy_above_that_mixture_meV_per_atom": 138}, "structure": {"cell": {"a": 5.073, "c": 9.941}, "sites": [["Ca", "2b", 0, 0, 0], ["Al", "2c", "1/3", "2/3", 0.25], ["Te", "2d", "2/3", "1/3", 0.25], ["O", "12i", 0.002, 0.369, 0.1454]], "relaxed_in": "r²SCAN", "before_relaxation": {"source": "a calculated one from the Alexandria database", "space_group": "P-31c", "cell": {"a": 5.126, "c": 10.094}, "sites": [["Ca", "2b", 0, 0, 0], ["Al", "2c", "1/3", "2/3", 0.25], ["Te", "2d", "2/3", "1/3", 0.25], ["O", "12i", 0.0032, 0.3696, 0.1454]]}}, "notes_on_the_results": {"notes": ["Through its 6 O, Ca shares corners with 6 Al and 6 Te. Through its 6 O, Al shares edges with 3 Te, and corners with 6 Ca. Through its 6 O, Te shares edges with 3 Al, and corners with 6 Ca."]}, "run_times": {"relaxation_and_ground_state": ["The learned potential PET-MAD, first guess at the structure, which DFT may not use (18 atoms): 15 s on 4 vCPUs (AMD EPYC).", "r²SCAN single point, 5 runs (18 atoms): from 11 s (48 k-points, spin-polarised) to 25 s (150 k-points, spin-polarised, light settings) on 4 vCPUs (AMD EPYC), summing to 84 s.", "r²SCAN single point, 5 runs (18 atoms): from 8 s (500 k-points) to 22 s (150 k-points, spin-polarised, light settings) on 16 vCPUs (AMD EPYC), summing to 65 s.", "r²SCAN relaxation, 2 runs (18 atoms): 14 s (500 k-points, 5 steps) and 16 s (256 k-points, spin-polarised, 6 steps) on 16 vCPUs (AMD EPYC).", "r²SCAN single point with band energies, 2 runs (18 atoms, 500 k-points, spin-polarised): 15 s (bands at 36 k-points) and 19 s (bands at 144 k-points) on 16 vCPUs (AMD EPYC).", "r²SCAN single point with density of states (18 atoms, 108 k-points, 864-point k-mesh for the density of states, spin-polarised): 20 s on 16 vCPUs (AMD EPYC).", "r²SCAN+SOC single point with density of states (18 atoms, 108 k-points, 864-point k-mesh for the density of states): 43 s on 16 vCPUs (AMD EPYC).", "Together these used 58 vCPU-minutes."]}}